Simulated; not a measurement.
{"formula": "Fe13Ge2", "space_group": "P-1", "property": "orbital make-up of the electronic states", "method": {"name": "r²SCAN, with Löwdin's projections of the states", "program": "our DFT code", "known_error": "In our tests on 61 crystals, our DFT code and VASP agreed within 0.05 eV on a centre and 1 point on a share nine times in ten, but another choice of orbitals often changes a share by 10 to 60% of itself, and typically moves a centre by 0.1 eV, or by 0.3 for an early metal's d and 0.7 for a metal's p."}, "notes": ["Our DFT code projects the states on free atoms' orbitals, made orthogonal by Löwdin's method, and our own script averages over energy, so counts and shares are approximate.", "A shell's centre is the mean energy of the middle 80% of its filled states, over all its element's atoms, and its marks are the means around their 10% and 90% points. Its count includes its share of the bonds, so a formally empty shell has one too.", "Energies are from the Fermi level, and states are counted down to −12 eV, or −17 for Ge 4s and Ge 4p. A shell may have gaps between its marks, so its centre is a mean and needn't be a level. Weight in a distant band can pull a mark far out, and the centre too.", "Densities of states are of both spins, and are converged to about 5%, except beside narrow peaks and in dips. Those at the Fermi level are averaged over about 0.1 eV, so beside a steep edge they take in its tail.", "The rest of the states lies in shells that aren't named, such as most elements' outer s, or in no orbital, as between the atoms. Most metals' empty p shells aren't projected on, so their neighbours' counts and shares take in part of that weight.", "The remaining notes are on the crystal's structure and ground state.", "r²SCAN puts the magnetic metals Cr, Fe and Co too low in energy beside many of their compounds, so one that has been made can seem unstable, most of all where that element is among its competing phases.", "r²SCAN can give a metal moments that are too large, or that the real one lacks, and can choose the wrong order."], "values": {"filled_shells": {"Fe 3d": {"electrons_per_atom": 6.8, "centre_eV": -2.5, "lower_mark_eV": -4.6, "upper_mark_eV": -0.8}, "Ge 4s": {"electrons_per_atom": 1.5, "centre_eV": -9.84, "lower_mark_eV": -11.5, "upper_mark_eV": -3.8}, "Ge 4p": {"electrons_per_atom": 3.3, "centre_eV": -4.53, "lower_mark_eV": -6.9, "upper_mark_eV": -1.4}}, "states_at_the_fermi_level_per_eV_per_atom": 0.51, "mean_states_per_eV_per_atom_in_ranges_from_the_fermi_level": {"−1.5 to 0 eV": 1.11, "−0.3 to 0 eV": 0.58, "0 to 0.3 eV": 0.45, "0 to 1.5 eV": 0.53}, "shares_at_the_fermi_level_percent": {"Fe 3d": 81, "Ge 4p": 6, "Ge 4s": 1, "the rest": 12}, "states_at_the_fermi_level_per_eV_per_atom_of_its_element": {"Fe 3d": 0.47, "Ge 4s": 0.048, "Ge 4p": 0.22}}, "structure": {"cell": {"a": 4.716, "b": 6.432, "c": 6.52, "alpha": 66.79, "beta": 81.51, "gamma": 82.41}, "sites": [["Fe", "1a", 0, 0, 0], ["Fe", "2i", 0.1336, 0.8041, 0.4659], ["Fe", "2i", 0.1978, 0.2038, 0.1991], ["Fe", "2i", 0.277, 0.606, 0.9281], ["Fe", "2i", 0.3349, 0.0043, 0.6662], ["Fe", "2i", 0.4066, 0.3996, 0.3988], ["Fe", "2i", 0.4562, 0.8035, 0.131], ["Ge", "2i", 0.0718, 0.3973, 0.7441]], "relaxed_in": "r²SCAN", "starting_structure": "a calculated one from the Alexandria database"}, "ground_state": {"method": "r²SCAN", "program": "our DFT code", "energy_above_hull_meV_per_atom": 11, "magnetic_order": "ferromagnetic"}, "notes_on_the_results": {"notes": ["Within 1.5 eV of the Fermi level the density of states, per eV and atom and averaged over about 0.1 eV, is highest (1.76) at the lower end of that range. Within 1.5 eV of the Fermi level it is lowest (0.44) at +0.20 eV."]}, "run_times": {"this_property": ["Our DFT code, r²SCAN single point with density of states (15 atoms, 288 k-points, 1,694-point k-mesh for the density of states, spin-polarised): 4.2 min on 16 vCPUs (AMD EPYC)."]}}